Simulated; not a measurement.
{"series": "Rh(EtCp)(cod)* + O* → Rh(cyclo[C(CHCH3)CHCHCHCH])(cod)* + OH* (EtCp is ethylcyclopentadienyl, C7H9) (cod is 1,5-cyclooctadiene, C8H12) on Rh(211)", "what_changes": "the layer that covers the face", "about": "These values are gathered from the members' own records, and the series may have further members that aren't given here. A pair of members is compared in the methods that have both. The methods disagree on it if two put it in opposite orders, each by more than any stated margin, and it's otherwise too close to tell if one is within that margin. Signs are counted likewise. A percentage is null where the mean size is within the margin. Agreement between methods doesn't show that they're right.", "quantities": [{"quantity": "the top above the reactants, in eV", "methods_and_checks": ["Plane-wave PAW DFT. rev-vdW-DF2 made the structures and vibrations, from starts that learned potentials proposed, and r²SCAN+rVV10, optB88-vdW and RPBE are single points on those structures. optB88-vdW is close kin to rev-vdW-DF2, so their agreement shows little. RPBE has no dispersion, so it binds large fragments too weakly, to the slab and to each other. A star marks what is adsorbed. Energies are electronic, with no zero-point energy unless they say so. PET-MAD ran with D3 dispersion. A covered cell keeps its whole layer, and no barrier to getting through that is counted. Against 15 barriers of small molecules on Ru, Rh, Ir and NiAl, derived from measurements (three are those of functionals that match molecular beams, one of them RPBE), the mean absolute error was 0.41 eV (46% of the mean size) in rev-vdW-DF2, 0.50 (55%) in r²SCAN+rVV10, 0.35 (39%) in optB88-vdW and 0.16 (18%) in RPBE. On average rev-vdW-DF2 put the 7 from the gas 0.56 eV (77%) too low, the 5 splittings on the surface 0.29 eV (31%) too low and the 3 recombinations 0.28 eV (22%) too high. In rev-vdW-DF2, 29 differences between them of over 0.2 eV (0.87 on average) were 58% off, and 86% had the right sign. So rev-vdW-DF2 missed our pass mark (0.2 eV and 25%, with differences under 50% off and 85% right in sign). RPBE met it. Trends between faces are barely tested. No measured case had a halogen, a precursor or a large ligand, or was on Mo or a silicide. That check is of clean faces. Among spectators only two values were checked, water's binding among O on Ru and CO's barrier to burning among O on Rh (with 0.44 of a layer, against the measured 0.5), and the mean absolute error was 0.18 eV (20% of the mean size) in rev-vdW-DF2, 0.33 (37%) in r²SCAN+rVV10, 0.18 (21%) in optB88-vdW and 0.27 (30%) in RPBE. These are too few for a pass."], "members": [{"member": "none", "rev-vdW-DF2": 1.41, "r²SCAN+rVV10": 1.42, "optB88-vdW": 1.48, "RPBE": 1.8}, {"member": "O*, 14 in the cell, or 7.9 a nm²", "note": "Its own record lists doubts. ", "rev-vdW-DF2": 1.39, "r²SCAN+rVV10": 1.17, "optB88-vdW": 1.48, "RPBE": 2.58}], "agreement": {"margin": 0.05, "all methods but RPBE": {"on_each_member's_sign": {"agree": 2, "disagree": 0}, "on_each_pair's_order": {"agree": 0, "disagree": 0, "too_close_to_tell": 1}}, "all methods": {"on_each_member's_sign": {"agree": 2, "disagree": 0}, "on_each_pair's_order": {"agree": 0, "disagree": 1}}, "r²SCAN+rVV10 against rev-vdW-DF2": {"on_each_member's_sign": {"agree": 2, "disagree": 0}, "on_each_pair's_order": {"agree": 0, "disagree": 0, "too_close_to_tell": 1}, "mean_difference": -0.105, "mean_absolute_difference_as_percent_of_the_mean_size": 8.2, "mean_absolute_difference_in_changes_between_members_as_percent_of_their_mean_size": null}, "optB88-vdW against rev-vdW-DF2": {"on_each_member's_sign": {"agree": 2, "disagree": 0}, "on_each_pair's_order": {"agree": 0, "disagree": 0, "too_close_to_tell": 1}, "mean_difference": 0.08, "mean_absolute_difference_as_percent_of_the_mean_size": 5.7, "mean_absolute_difference_in_changes_between_members_as_percent_of_their_mean_size": null}, "RPBE against rev-vdW-DF2": {"on_each_member's_sign": {"agree": 2, "disagree": 0}, "on_each_pair's_order": {"agree": 0, "disagree": 0, "too_close_to_tell": 1}, "mean_difference": 0.79, "mean_absolute_difference_as_percent_of_the_mean_size": 56.4, "mean_absolute_difference_in_changes_between_members_as_percent_of_their_mean_size": null}}}]}